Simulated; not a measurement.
{"series": "Capture at the levels of F_O–S_O in monoclinic HfO₂", "what_changes": "the charge", "about": "These values are gathered from the members' own records, and the series may have further members that aren't given here. A pair of members is compared in the methods that have both. The methods disagree on it if two put it in opposite orders, each by more than any stated margin, and it's otherwise too close to tell if one is within that margin. Signs are counted likewise. A percentage is null where the mean size is within the margin. Agreement between methods doesn't show that they're right.", "quantities": [{"quantity": "the level above the valence band, in eV", "methods_and_checks": ["DFT, in supercells of 120 to 224 sites, with the screened hybrid HSE06, r²SCAN with 1/ε∞ of exact exchange (DD-r²SCAN), the middle-range hybrid HISS and plain r²SCAN. Each has its own band edges and its own curves, along the line between the two charges' minima. A small v is a vacancy. HSE06's levels passed their lab check, missing 55 measured ones, mostly in Si, Ge and GaN, by 0.13 eV on average (10% of the gap), while HISS's and r²SCAN's failed it. HSE06's differences within a host missed by 0.14 eV, nearly their own mean size, its only three in oxides were about 0.4 eV too shallow, and no gate oxide or silicon nitride was checked."], "members": [{"member": "(+3/+2)", "note": "It lies on site 2 of O's 2 kinds (3 Hf at a mean 2.08 Å in the crystal) and site 2 of O's 2 kinds (3 Hf at a mean 2.08 Å in the crystal). +2 is never the stable charge. Its own record has further notes. In F_O–S_O(+3), S has left its site. In F_O–S_O(+2), S has left its site.", "HSE06": 2.31, "DD-r²SCAN": 2.65, "HISS": 2.93, "r²SCAN": 1.36}, {"member": "(+2/+1)", "note": "It lies on site 2 of O's 2 kinds (3 Hf at a mean 2.08 Å in the crystal) and site 2 of O's 2 kinds (3 Hf at a mean 2.08 Å in the crystal). +2 is never the stable charge. Its own record has further notes. In F_O–S_O(+2), S has left its site.", "HSE06": 1.36, "DD-r²SCAN": 1.78, "HISS": 1.83, "r²SCAN": 0.68}, {"member": "(+1/0)", "note": "It lies on site 2 of O's 2 kinds (3 Hf at a mean 2.08 Å in the crystal) and site 2 of O's 2 kinds (3 Hf at a mean 2.08 Å in the crystal). 0 is never the stable charge.", "HSE06": 5.4, "DD-r²SCAN": 5.9, "HISS": 6.13, "r²SCAN": 4.54}], "agreement": {"margin": 0.03, "all methods": {"on_each_member's_sign": {"disagree": 0}, "on_each_pair's_order": {"disagree": 0}}, "DD-r²SCAN against HSE06": {"on_each_member's_sign": {"disagree": 0}, "on_each_pair's_order": {"disagree": 0}, "mean_difference": 0.42, "mean_absolute_difference_as_percent_of_the_mean_size": 13.9, "mean_absolute_difference_in_changes_between_members_as_percent_of_their_mean_size": 4.0}, "HISS against HSE06": {"on_each_member's_sign": {"disagree": 0}, "on_each_pair's_order": {"disagree": 0}, "mean_difference": 0.607, "mean_absolute_difference_as_percent_of_the_mean_size": 20.1, "mean_absolute_difference_in_changes_between_members_as_percent_of_their_mean_size": 6.4}, "r²SCAN against HSE06": {"on_each_member's_sign": {"disagree": 0}, "on_each_pair's_order": {"disagree": 0}, "mean_difference": -0.83, "mean_absolute_difference_as_percent_of_the_mean_size": 27.5, "mean_absolute_difference_in_changes_between_members_as_percent_of_their_mean_size": 6.7}}}, {"quantity": "the mean of the two charges' relaxation energies, in eV", "methods_and_checks": ["DFT, in supercells of 120 to 224 sites, with the screened hybrid HSE06, r²SCAN with 1/ε∞ of exact exchange (DD-r²SCAN), the middle-range hybrid HISS and plain r²SCAN. Each has its own band edges and its own curves, along the line between the two charges' minima. A small v is a vacancy. These missed their lab check: 20 in HSE06, mostly in GaN, were too large by 0.17 eV on average (53% of their mean), as an offset and not a factor, though changes within a host were good to 28%."], "members": [{"member": "(+3/+2)", "note": "It lies on site 2 of O's 2 kinds (3 Hf at a mean 2.08 Å in the crystal) and site 2 of O's 2 kinds (3 Hf at a mean 2.08 Å in the crystal). +2 is never the stable charge. Its own record has further notes. In F_O–S_O(+3), S has left its site. In F_O–S_O(+2), S has left its site.", "HSE06": 2.37, "DD-r²SCAN": 2.47, "HISS": 2.62, "r²SCAN": 2.13}, {"member": "(+2/+1)", "note": "It lies on site 2 of O's 2 kinds (3 Hf at a mean 2.08 Å in the crystal) and site 2 of O's 2 kinds (3 Hf at a mean 2.08 Å in the crystal). +2 is never the stable charge. Its own record has further notes. In F_O–S_O(+2), S has left its site.", "HSE06": 1.28, "DD-r²SCAN": 1.33, "HISS": 1.4, "r²SCAN": 1.08}, {"member": "(+1/0)", "note": "It lies on site 2 of O's 2 kinds (3 Hf at a mean 2.08 Å in the crystal) and site 2 of O's 2 kinds (3 Hf at a mean 2.08 Å in the crystal). 0 is never the stable charge. HSE06's, DD-r²SCAN's, HISS's and r²SCAN's rest on an extended curve.", "HSE06": 0.85, "DD-r²SCAN": 0.97, "HISS": 0.9}]}, {"quantity": "the classical barrier to capturing an electron, in eV, where the level is in the gap and the curves give one under 2.5", "methods_and_checks": ["DFT, in supercells of 120 to 224 sites, with the screened hybrid HSE06, r²SCAN with 1/ε∞ of exact exchange (DD-r²SCAN), the middle-range hybrid HISS and plain r²SCAN. Each has its own band edges and its own curves, along the line between the two charges' minima. A small v is a vacancy. These missed their lab check: half of 16 in HSE06 were 0.12 to 2.3 eV where the measured activation energy is under 0.09, so a high one doesn't show that the real capture is slow."], "members": [{"member": "(+3/+2)", "note": "It lies on site 2 of O's 2 kinds (3 Hf at a mean 2.08 Å in the crystal) and site 2 of O's 2 kinds (3 Hf at a mean 2.08 Å in the crystal). +2 is never the stable charge. Its own record has further notes. In F_O–S_O(+3), S has left its site. In F_O–S_O(+2), S has left its site. HSE06's is 0.2 to 0.4, by where the extension begins. r²SCAN's rests on an extended curve."}, {"member": "(+2/+1)", "note": "It lies on site 2 of O's 2 kinds (3 Hf at a mean 2.08 Å in the crystal) and site 2 of O's 2 kinds (3 Hf at a mean 2.08 Å in the crystal). +2 is never the stable charge. Its own record has further notes. In F_O–S_O(+2), S has left its site. HSE06's and r²SCAN's rest on an extended curve."}, {"member": "(+1/0)", "note": "It lies on site 2 of O's 2 kinds (3 Hf at a mean 2.08 Å in the crystal) and site 2 of O's 2 kinds (3 Hf at a mean 2.08 Å in the crystal). 0 is never the stable charge. HSE06's, DD-r²SCAN's, HISS's and r²SCAN's rest on an extended curve.", "HSE06": 0.06, "DD-r²SCAN": 0.01, "HISS": 0.04}]}, {"quantity": "the classical barrier to capturing a hole, in eV, where the level is in the gap and the curves give one under 2.5", "methods_and_checks": ["DFT, in supercells of 120 to 224 sites, with the screened hybrid HSE06, r²SCAN with 1/ε∞ of exact exchange (DD-r²SCAN), the middle-range hybrid HISS and plain r²SCAN. Each has its own band edges and its own curves, along the line between the two charges' minima. A small v is a vacancy. These missed their lab check: half of 16 in HSE06 were 0.12 to 2.3 eV where the measured activation energy is under 0.09, so a high one doesn't show that the real capture is slow."], "members": [{"member": "(+3/+2)", "note": "It lies on site 2 of O's 2 kinds (3 Hf at a mean 2.08 Å in the crystal) and site 2 of O's 2 kinds (3 Hf at a mean 2.08 Å in the crystal). +2 is never the stable charge. Its own record has further notes. In F_O–S_O(+3), S has left its site. In F_O–S_O(+2), S has left its site.", "HSE06": 0.0, "DD-r²SCAN": 0.0, "HISS": 0.0}, {"member": "(+2/+1)", "note": "It lies on site 2 of O's 2 kinds (3 Hf at a mean 2.08 Å in the crystal) and site 2 of O's 2 kinds (3 Hf at a mean 2.08 Å in the crystal). +2 is never the stable charge. Its own record has further notes. In F_O–S_O(+2), S has left its site.", "HSE06": 0.02, "r²SCAN": 0.02}, {"member": "(+1/0)", "note": "It lies on site 2 of O's 2 kinds (3 Hf at a mean 2.08 Å in the crystal) and site 2 of O's 2 kinds (3 Hf at a mean 2.08 Å in the crystal). 0 is never the stable charge. HSE06's is over 2.5."}]}]}